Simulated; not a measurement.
{"formula": "C11H9F2N3O", "space_group": "P-1", "property": "spin–orbit splittings at the band edges", "method": {"name": "r²SCAN with spin–orbit coupling", "program": "dft", "known_error": "In our tests on 11 semiconductors with no atom heavier than tellurium, r²SCAN's split-off energies were typically 5% under the measured ones (in Carrier and Wei, arXiv:cond-mat/0403409), while its gaps are usually too narrow, and its spin splittings have had only one test against measurement (Sakano et al., arXiv:1205.3005)."}, "notes": ["The bands, and so the gap, were made self-consistent with spin–orbit coupling, with no atom moved.", "The crystal has an inversion, which with time reversal keeps every level twofold, so no band's spins are split.", "Coordinates of k are in the reciprocal axes of the conventional cell.", "The remaining notes are on the crystal's structure and ground state.", "In a crystal of molecules, the gap in r²SCAN+rVV10 was typically 35 to 45% narrower than by G₀W₀ in our tests."], "values": {"r²SCAN_gap_without_the_coupling_eV": 3.53, "r²SCAN_gap_with_the_coupling_eV": 3.53, "valence_top_at": "near k = (0.29, −0.29, 0.17)", "conduction_bottom_at": "near k = (−0.37, 0.38, 0.21)", "valence_spin_splitting_meV": 0, "valence_spin_splitting_coefficient_α_eV_Å": 0, "conduction_spin_splitting_meV": 0, "conduction_spin_splitting_coefficient_α_eV_Å": 0}, "structure": {"cell": {"a": 6.777, "b": 7.336, "c": 11.017, "alpha": 103.58, "beta": 89.84, "gamma": 110.63}, "sites": [["C", "2i", 0.0449, 0.2012, 0.2367], ["C", "2i", 0.0463, 0.2357, 0.1089], ["C", "2i", 0.0734, 0.2912, 0.868], ["C", "2i", 0.0943, 0.8092, 0.5551], ["C", "2i", 0.1195, 0.7431, 0.0816], ["C", "2i", 0.1276, 0.7687, 0.9613], ["C", "2i", 0.1354, 0.7895, 0.6857], ["C", "2i", 0.236, 0.2689, 0.0512], ["C", "2i", 0.253, 0.2976, 0.9314], ["C", "2i", 0.342, 0.8672, 0.3862], ["C", "2i", 0.4557, 0.6352, 0.3854], ["H", "2i", 0.0617, 0.298, 0.4866], ["H", "2i", 0.1014, 0.9612, 0.5588], ["H", "2i", 0.1584, 0.6481, 0.682], ["H", "2i", 0.258, 0.7497, 0.1339], ["H", "2i", 0.2818, 0.9097, 0.732], ["H", "2i", 0.3081, 0.9923, 0.3679], ["H", "2i", 0.371, 0.2702, 0.1042], ["H", "2i", 0.3981, 0.3206, 0.8853], ["H", "2i", 0.4589, 0.4662, 0.6371], ["O", "2i", 0.1927, 0.1682, 0.2779], ["N", "2i", 0.2542, 0.7743, 0.4745], ["N", "2i", 0.3252, 0.6237, 0.4754], ["N", "2i", 0.4712, 0.7827, 0.3271], ["F", "2i", 0.0873, 0.32, 0.7516], ["F", "2i", 0.3159, 0.802, 0.9128]], "relaxed_in": "r²SCAN+rVV10", "starting_structure": "a measured one from the Crystallography Open Database"}, "ground_state": {"method": "r²SCAN+rVV10", "program": "dft", "energy_above_hull_meV_per_atom": 327, "magnetic_order": "none"}, "notes_on_the_results": {"notes": ["Without the coupling, neither edge is a threefold level that lies clear of the other bands, so no split-off energy is given.", "The remaining notes are on the crystal's structure and ground state.", "Its volume ends 8% smaller than in the measured structure from which it began. The calculation leaves out thermal and zero-point expansion."]}, "run_times": {"this_property": ["r²SCAN single point, 2 runs (52 atoms): 7 s (18 k-points) and 13 s (90 k-points) on 16 vCPUs.", "r²SCAN single point with band energies, 2 runs (52 atoms, 18 k-points): 13 s (bands at 39 k-points) and 20 s (bands at 111 k-points) on 16 vCPUs (AMD EPYC).", "r²SCAN+SOC single point with band energies (52 atoms, 18 k-points, with a search for the band edges over many further k-points): 21 s on 16 vCPUs (AMD EPYC).", "Together these used 20 vCPU-minutes."]}}